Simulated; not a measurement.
{"formula": "Ca2PtGe2", "space_group": "P4/mbm", "property": "Bader charges", "method": {"name": "r²SCAN, with Bader's analysis of the density", "program": "our DFT code", "known_error": "In our tests on over 100 crystals, our DFT code's and VASP's mean charges of an element differed by 0.01 e in the median, and by about 0.3 e at most, in perchlorates, where our DFT code's match a calculation with all the electrons."}, "notes": ["A Bader charge is not an oxidation state: in a salt it's usually smaller, and in an alloy it also counts how the atoms share the space.", "Our own script averages the atoms' charges, and gives any maximum of the density on a bond between two like atoms of a non-metal or metalloid to those atoms.", "Electrons between the atoms, as in an electride, count as an atom's unless the density has a maximum there.", "The values leave out spin–orbit coupling."], "caution": "The crystal's structure or ground state is in some doubt; see the notes after the results.", "values": {"mean_charges_e": {"Ca": 1.34, "Pt": -1.18, "Ge": -0.75}, "mean_basin_volumes_Å3": {"Ca": 13.8, "Pt": 29.2, "Ge": 23.7}}, "structure": {"cell": {"a": 6.707, "c": 4.628}, "sites": [["Ca", "4g", 0.1714, 0.6714, 0], ["Pt", "2b", 0, 0, 0.5], ["Ge", "4h", 0.3635, 0.8635, 0.5]], "relaxed_in": "r²SCAN", "starting_structure": "a calculated one from the Alexandria database"}, "ground_state": {"method": "r²SCAN", "program": "our DFT code", "energy_above_hull_meV_per_atom": 63, "magnetic_order": "none"}, "notes_on_the_results": {"notes": ["The remaining notes are on the crystal's structure and ground state.", "Another structure of this formula, one from OQMD in space group C2/m, lies 62 meV per atom below the crystal."]}, "run_times": {"this_property": ["Our DFT code, r²SCAN single point with Bader charges (10 atoms, 432 k-points): 36 s on 4 vCPUs (Intel Xeon)."]}}